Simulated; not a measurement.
{"formula": "Ba2InP2", "space_group": "Cmc2_1", "property": "lattice thermal conductivity", "of": {"temperature_K": 300}, "method": {"name": "harmonic phonons by finite displacements in r²SCAN+rVV10", "program": "Our DFT code for the forces and phonopy 4.13 for the interpolation, with our own scripts for the force constants and sums", "known_error": "In our tests of r²SCAN, 11 of 136 crystals with a measured structure had an imaginary mode, and in 7 crystals whose lowest mode was at 20i to 73i cm⁻¹, VASP's lay within 9 cm⁻¹ of it."}, "notes": ["The electrons are smeared by 0.15 eV, which weakens any anomaly that comes from the Fermi surface.", "In a metal an imaginary mode can depend on the functional: in our test on a compound without moments, one of about 70i cm⁻¹ in r²SCAN was a real 75 in PBEsol.", "The k-points can move a metal's low modes far: in our tests a denser mesh raised one by half in one metal, and made a large imaginary one real in another.", "Wavevectors q are in the reciprocal axes of the conventional cell. After ≡ comes the shortest equivalent one."], "caution": "Some of these results are doubtful; see the notes after them.", "values": {"conductivity_W_per_m_K": null}, "structure": {"cell": {"a": 4.315, "b": 16.432, "c": 8.984}, "sites": [["Ba", "4a", 0, 0.0465, 0], ["Ba", "4a", 0, 0.1896, 0.37], ["In", "4a", 0, 0.4015, 0.1659], ["P", "4a", 0, 0.1833, 0.7396], ["P", "4a", 0, 0.4562, 0.7857]], "relaxed_in": "r²SCAN+rVV10", "starting_structure": "a calculated one from the Alexandria database"}, "ground_state": {"method": "r²SCAN+rVV10", "program": "our DFT code", "energy_above_hull_meV_per_atom": 104, "magnetic_order": "none"}, "notes_on_the_results": {"notes": ["No conductivity was calculated, since the Boltzmann equation needs every phonon to be real.", "The imaginary modes weren't calculated again with more k-points, although too few can make one where the bands are steep.", "There are imaginary modes at 2 of the 6 wavevectors that were calculated. The lowest calculated mode is 51i cm⁻¹ at the zone-boundary point q = (1, 0, 0) ≡ (0, 1, 0). It has 45% of its kinetic energy on Ba, 40% on P and 15% on In, and moves the atoms mostly along c. P moves furthest. So the crystal, as calculated, would distort at 0 K, unless zero-point motion prevents it. Heat can make such a structure stable, which harmonic phonons can't show."]}, "run_times": {"this_property": ["Our DFT code, r²SCAN+rVV10 single point, 81 runs: from 12 s (10 atoms, 256 k-points) to 89 s (20 atoms, 128 k-points) on 16 vCPUs, summing to 60 min.", "phonopy, phonon spectrum and thermal properties from given force constants (10 atoms): 2 s on 4 vCPUs (AMD EPYC).", "phonopy, phonon density of states from given force constants (10 atoms): 2 s on 4 vCPUs (AMD EPYC).", "Together these used 16 vCPU-hours."]}}